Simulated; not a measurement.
{"material": "Al(111) on LiF(001) (rock salt structure)", "family": "metal films on oxides and halides", "design": {"metal": "Al(111)", "substrate": "LiF(001)"}, "interface": "Al(111) on LiF(001) (rock salt structure)", "metal_structure": "fcc", "model": "A clean film on a clean face, at 0 K. It is strained to a common cell with at least six of its atoms to a layer, and never to a smaller one or a multiple of that, even where the two lattices match, so it usually meets the face at many different sites. The work of adhesion is the work to part them, or twice the metal's surface energy if that is less. The contact angle follows from it by the Young–Dupré equation.", "method": "r²SCAN+rVV10 with PAW at 450 eV, in the DFT code. The learned potential PET-MAD searched for the face's reconstruction and the film's placing, and DFT relaxed the lowest that it found, with the ceramic's lower half held and the film's outer layers rigid. There is no dipole correction. Each material's crystal and surface energy, and an insulator's band edges, were calculated once beforehand, and aren't among this design's timed runs.", "check_against_measurements": {"summary": "The work of adhesion was compared with published wetting, mostly read at second hand (Harding 1970, Ogino 1973, Li 1992, Gladkikh 2015, and others). Nearly all is of liquid drops, whose works were divided by 0.78, the median ratio of the liquids' measured tensions to the calculated surface energies. On 46 pairs, changes were 0.73 J/m² off, against 0.84 for predicting none, but changes of substrate alone were no better than predicting none, and Fe, Co and Ni on silica came out about 1 J/m² too low. So the least change is supported only for a change of metal. A single contact angle, fitted to all pairs, does better, at 0.60. Pairs that reacted in the laboratory were left out, though some are allowed here, such as Ti on MgO. The angle was not scored, and the height and the barrier are unchecked. Three pairs that were found later, on Y₂O₃ and BaTiO₃, were missed by 0.4 to 0.6 J/m², and leave those figures nearly as they are. Only 16 of the listed crystals were compared, so the rest are unchecked, as are films of Sb, Bi and compounds.", "properties": {"work of adhesion": {"bar": "missed, with an error in a change of 0.73 J/m² where at most 0.45 was allowed, and 73% of signs right where 80% were needed", "least_change_taken_as_resolved": "0.8 J/m²"}}, "failed": {"a work of adhesion's change between two substrates": "an error in a change of 0.68 J/m², against a bar of 0.45 and 0.60 for predicting no change"}}, "work_of_adhesion_J_per_m2": 0.22, "work_to_part_J_per_m2": 0.22, "work_to_part_before_sides_relax_J_per_m2": 0.58, "work_to_part_by_PET_MAD_J_per_m2": 0.23, "given_back_as_sides_relax_J_per_m2": {"film": 0.08, "ceramic": 0.28}, "contact_angle_degrees": 142, "metal_surface_energy_J_per_m2": 1.03, "ceramic_surface_energy_mean_of_both_faces_J_per_m2": 0.54, "first_layer_above_highest_ceramic_atom_angstrom": 2.39, "first_layer_to_nearest_ceramic_atom": {"Al–F": {"least_angstrom": 1.96, "mean_angstrom": 3.23, "film_atoms": 12, "film_atoms_near_the_least": 2, "near_means_within_angstrom": 0.35}, "Al–Li": {"least_angstrom": 3.19, "mean_angstrom": 3.31, "film_atoms": 12, "film_atoms_near_the_least": 12, "near_means_within_angstrom": 0.35}}, "in_the_top_angstrom_of_a_cell_of_the_bare_face": "1 F and 1 Li", "area_angstrom2": 86.8, "film_principal_strains": [0.0542, -0.004], "angle_as_laid_between_film_shortest_in_plane_bond_and_face_shortest_repeat_degrees": 14.0, "k_mesh": [3, 3, 1], "electron_barrier_with_HSE06_edges_eV": 5.05, "ceramic_HSE06_gap_on_its_mesh_eV": 11.8, "barrier_range_over_the_middle_atoms_eV": 0.4, "barrier_definition": "The bulk's HSE06 conduction edge, lined up on the electrostatic potential at the slab's middle atoms, less the slab's r²SCAN+rVV10 Fermi level. The range is the span of those atoms' line-ups. That span is between single sites of a thin, relaxed slab, and isn't the mean's error. In 173 test designs the innermost atoms alone moved the mean by at most about 0.25 eV.", "bulk_HSE06_and_r2SCAN_edges_seconds_on_16_CPUs": 9, "structure_relaxed_by_PET_MAD": {"cell_angstrom": [[2.81, 8.428, 0.0], [-8.428, 5.619, 0.0], [0.0, 0.0, 29.127]], "elements": ["F", "F", "F", "F", "F", "F", "F", "F", "F", "F", "F", "Li", "Li", "Li", "Li", "Li", "Li", "Li", "Li", "Li", "Li", "Li", "F", "F", "F", "F", "F", "F", "F", "F", "F", "F", "F", "Li", "Li", "Li", "Li", "Li", "Li", "Li", "Li", "Li", "Li", "Li", "F", "F", "F", "F", "F", "F", "F", "F", "F", "F", "F", "Li", "Li", "Li", "Li", "Li", "Li", "Li", "Li", "Li", "Li", "Li", "F", "F", "F", "F", "F", "F", "F", "F", "F", "F", "F", "Li", "Li", "Li", "Li", "Li", "Li", "Li", "Li", "Li", "Li", "Li", "F", "F", "F", "F", "F", "F", "F", "F", "F", "F", "F", "Li", "Li", "Li", "Li", "Li", "Li", "Li", "Li", "Li", "Li", "Li", "Al", "Al", "Al", "Al", "Al", "Al", "Al", "Al", "Al", "Al", "Al", "Al", "Al", "Al", "Al", "Al", "Al", "Al", "Al", "Al", "Al", "Al", "Al", "Al", "Al", "Al", "Al", "Al", "Al", "Al", "Al", "Al", "Al", "Al", "Al", "Al", "Al", "Al", "Al", "Al", "Al", "Al", "Al", "Al", "Al", "Al", "Al", "Al"], "positions_angstrom": [[-4.215, 7.026, 5.5], [-4.215, 9.835, 5.5], [-4.215, 12.645, 5.5], [-1.405, 4.216, 5.5], [-1.405, 7.026, 5.5], [-1.405, 9.835, 5.5], [-4.215, 4.216, 5.5], [-7.024, 7.026, 5.5], [1.404, 4.216, 5.5], [1.404, 7.026, 5.5], [-1.405, 1.407, 5.5], [-5.619, 5.622, 5.559], [-5.619, 8.431, 5.559], [-5.619, 11.241, 5.559], [-2.809, 2.812, 5.559], [-2.809, 5.622, 5.559], [-2.809, 8.431, 5.559], [-2.809, 11.241, 5.559], [0.0, 0.003, 5.559], [0.0, 2.812, 5.559], [0.0, 5.622, 5.559], [0.0, 8.431, 5.559], [-5.619, 5.621, 7.512], [-5.619, 8.43, 7.512], [-5.619, 11.24, 7.512], [-2.809, 2.812, 7.512], [-2.809, 5.621, 7.512], [-2.809, 8.43, 7.512], [-2.809, 11.24, 7.512], [0.0, 0.002, 7.512], [0.0, 2.812, 7.512], [0.0, 5.621, 7.512], [0.0, 8.43, 7.512], [-4.214, 7.026, 7.5], [-4.214, 9.835, 7.5], [-4.214, 12.645, 7.5], [-1.404, 4.216, 7.5], [-1.404, 7.026, 7.5], [-1.404, 9.835, 7.5], [-4.214, 4.216, 7.5], [-7.023, 7.026, 7.5], [1.405, 4.216, 7.5], [1.405, 7.026, 7.5], [-1.404, 1.407, 7.5], [-4.214, 7.024, 9.497], [-4.214, 9.833, 9.497], [-4.214, 12.643, 9.497], [-1.405, 4.214, 9.497], [-1.405, 7.024, 9.497], [-1.405, 9.833, 9.497], [-4.214, 4.214, 9.497], [-7.024, 7.024, 9.497], [1.405, 4.214, 9.497], [1.405, 7.024, 9.497], [-1.405, 1.405, 9.497], [-5.619, 5.619, 9.497], [-5.619, 8.428, 9.497], [-5.619, 11.238, 9.497], [-2.81, 2.81, 9.497], [-2.81, 5.619, 9.497], [-2.81, 8.428, 9.497], [-2.81, 11.238, 9.497], [0.0, 0.0, 9.497], [-0.0, 2.81, 9.497], [-0.0, 5.619, 9.497], [0.0, 8.428, 9.497], [-5.604, 5.637, 11.522], [-5.664, 8.469, 11.563], [-5.656, 11.223, 11.56], [-2.769, 2.827, 11.563], [-2.766, 5.584, 11.563], [-2.823, 8.414, 11.519], [-2.806, 11.242, 11.519], [2.818, 8.453, 11.52], [-0.006, 2.879, 11.644], [0.008, 5.547, 11.65], [-0.01, 8.406, 11.518], [-4.219, 7.029, 11.46], [-4.216, 9.843, 11.482], [-4.195, 12.662, 11.459], [-1.411, 4.21, 11.358], [-1.416, 7.022, 11.487], [-1.425, 9.82, 11.459], [-4.213, 4.212, 11.483], [-7.016, 7.03, 11.49], [1.413, 4.222, 11.355], [1.42, 7.04, 11.483], [-1.423, 1.387, 11.478], [-4.22, 7.032, 13.5], [-4.246, 9.848, 13.518], [-4.184, 12.678, 13.504], [-1.375, 4.008, 14.315], [-1.413, 6.974, 13.544], [-1.434, 9.807, 13.504], [-4.167, 4.21, 13.527], [-7.023, 7.083, 13.546], [-6.964, 10.053, 14.335], [1.437, 7.056, 13.512], [-1.444, 1.373, 13.515], [-5.616, 5.612, 13.47], [-5.526, 8.372, 13.508], [-5.51, 11.342, 13.503], [-2.916, 2.71, 13.501], [-2.918, 5.703, 13.497], [-2.819, 8.448, 13.462], [-2.806, 11.241, 13.46], [2.821, 8.423, 13.464], [-0.073, 2.608, 13.56], [0.062, 5.815, 13.572], [-0.017, 8.437, 13.461], [-7.038, 17.993, 16.18], [-5.115, 15.922, 16.816], [-3.297, 13.729, 16.848], [-9.776, 17.275, 16.809], [-7.868, 15.18, 16.804], [-6.087, 12.957, 16.804], [-4.16, 10.869, 16.81], [-10.644, 14.417, 16.844], [-6.024, 20.634, 16.825], [-4.114, 18.568, 16.196], [-2.272, 16.528, 16.854], [-8.861, 20.048, 16.851], [-7.258, 19.551, 19.061], [-5.375, 17.528, 19.031], [-3.524, 15.381, 19.078], [-10.082, 18.88, 19.078], [-8.162, 16.809, 19.058], [-6.317, 14.682, 19.057], [-4.468, 12.547, 19.067], [-10.989, 16.077, 19.081], [-9.106, 13.966, 19.079], [-7.258, 11.829, 19.058], [-2.587, 18.185, 19.064], [-9.114, 21.696, 19.095], [-7.527, 21.236, 21.324], [-5.654, 19.128, 21.324], [-3.781, 17.021, 21.324], [-1.908, 14.914, 21.324], [-8.464, 18.426, 21.324], [-6.591, 16.319, 21.324], [-4.718, 14.212, 21.324], [-2.845, 12.105, 21.324], [-9.4, 15.616, 21.324], [-7.527, 13.509, 21.324], [-5.654, 11.402, 21.324], [-3.781, 9.295, 21.324], [-6.903, 17.958, 23.627], [-5.03, 15.851, 23.627], [-3.157, 13.744, 23.627], [-9.712, 17.255, 23.627], [-7.839, 15.148, 23.627], [-5.966, 13.041, 23.627], [-4.093, 10.934, 23.627], [-10.649, 14.446, 23.627], [-5.966, 20.767, 23.627], [-4.093, 18.66, 23.627], [-2.22, 16.553, 23.627], [-8.776, 20.065, 23.627]]}, "structure_relaxed_by_DFT": {"cell_angstrom": [[2.81, 8.428, 0.0], [-8.428, 5.619, 0.0], [0.0, 0.0, 29.127]], "elements": ["F", "F", "F", "F", "F", "F", "F", "F", "F", "F", "F", "Li", "Li", "Li", "Li", "Li", "Li", "Li", "Li", "Li", "Li", "Li", "F", "F", "F", "F", "F", "F", "F", "F", "F", "F", "F", "Li", "Li", "Li", "Li", "Li", "Li", "Li", "Li", "Li", "Li", "Li", "F", "F", "F", "F", "F", "F", "F", "F", "F", "F", "F", "Li", "Li", "Li", "Li", "Li", "Li", "Li", "Li", "Li", "Li", "Li", "F", "F", "F", "F", "F", "F", "F", "F", "F", "F", "F", "Li", "Li", "Li", "Li", "Li", "Li", "Li", "Li", "Li", "Li", "Li", "F", "F", "F", "F", "F", "F", "F", "F", "F", "F", "F", "Li", "Li", "Li", "Li", "Li", "Li", "Li", "Li", "Li", "Li", "Li", "Al", "Al", "Al", "Al", "Al", "Al", "Al", "Al", "Al", "Al", "Al", "Al", "Al", "Al", "Al", "Al", "Al", "Al", "Al", "Al", "Al", "Al", "Al", "Al", "Al", "Al", "Al", "Al", "Al", "Al", "Al", "Al", "Al", "Al", "Al", "Al", "Al", "Al", "Al", "Al", "Al", "Al", "Al", "Al", "Al", "Al", "Al", "Al"], "positions_angstrom": [[-4.215, 7.026, 5.5], [-4.215, 9.835, 5.5], [-4.215, 12.645, 5.5], [-1.405, 4.216, 5.5], [-1.405, 7.026, 5.5], [-1.405, 9.835, 5.5], [-4.215, 4.216, 5.5], [-7.024, 7.026, 5.5], [1.404, 4.216, 5.5], [1.404, 7.026, 5.5], [-1.405, 1.407, 5.5], [-5.619, 5.622, 5.559], [-5.619, 8.431, 5.559], [-5.619, 11.241, 5.559], [-2.809, 2.812, 5.559], [-2.809, 5.622, 5.559], [-2.809, 8.431, 5.559], [-2.809, 11.241, 5.559], [0.0, 0.003, 5.559], [0.0, 2.812, 5.559], [0.0, 5.622, 5.559], [0.0, 8.431, 5.559], [-5.619, 5.621, 7.512], [-5.619, 8.43, 7.512], [-5.619, 11.24, 7.512], [-2.809, 2.812, 7.512], [-2.809, 5.621, 7.512], [-2.809, 8.43, 7.512], [-2.809, 11.24, 7.512], [0.0, 0.002, 7.512], [0.0, 2.812, 7.512], [0.0, 5.621, 7.512], [0.0, 8.43, 7.512], [-4.214, 7.026, 7.5], [-4.214, 9.835, 7.5], [-4.214, 12.645, 7.5], [-1.404, 4.216, 7.5], [-1.404, 7.026, 7.5], [-1.404, 9.835, 7.5], [-4.214, 4.216, 7.5], [-7.023, 7.026, 7.5], [1.405, 4.216, 7.5], [1.405, 7.026, 7.5], [-1.404, 1.407, 7.5], [-4.214, 7.024, 9.497], [-4.214, 9.833, 9.497], [-4.214, 12.643, 9.497], [-1.405, 4.214, 9.497], [-1.405, 7.024, 9.497], [-1.405, 9.833, 9.497], [-4.214, 4.214, 9.497], [-7.024, 7.024, 9.497], [1.405, 4.214, 9.497], [1.405, 7.024, 9.497], [-1.405, 1.405, 9.497], [-5.619, 5.619, 9.497], [-5.619, 8.428, 9.497], [-5.619, 11.238, 9.497], [-2.81, 2.81, 9.497], [-2.81, 5.619, 9.497], [-2.81, 8.428, 9.497], [-2.81, 11.238, 9.497], [0.0, 0.0, 9.497], [0.0, 2.81, 9.497], [0.0, 5.619, 9.497], [0.0, 8.428, 9.497], [-5.607, 5.634, 11.484], [-5.661, 8.466, 11.526], [-5.654, 11.222, 11.522], [-2.773, 2.828, 11.523], [-2.767, 5.584, 11.527], [-2.82, 8.416, 11.484], [-2.808, 11.24, 11.482], [2.817, 8.449, 11.485], [-0.004, 2.877, 11.604], [0.005, 5.552, 11.603], [-0.006, 8.411, 11.484], [-4.213, 7.026, 11.504], [-4.214, 9.839, 11.514], [-4.202, 12.654, 11.494], [-1.41, 4.21, 11.401], [-1.41, 7.021, 11.524], [-1.417, 9.824, 11.493], [-4.213, 4.211, 11.51], [-7.016, 7.028, 11.521], [1.413, 4.222, 11.4], [1.416, 7.037, 11.522], [-1.416, 1.391, 11.516], [-4.213, 7.028, 13.468], [-4.241, 9.845, 13.476], [-4.187, 12.672, 13.464], [-1.401, 4.051, 14.268], [-1.409, 6.98, 13.501], [-1.429, 9.809, 13.464], [-4.18, 4.208, 13.482], [-7.017, 7.073, 13.504], [-6.992, 10.014, 14.277], [1.431, 7.047, 13.475], [-1.431, 1.383, 13.478], [-5.616, 5.616, 13.515], [-5.536, 8.381, 13.588], [-5.526, 11.326, 13.58], [-2.899, 2.726, 13.574], [-2.891, 5.675, 13.585], [-2.812, 8.44, 13.515], [-2.808, 11.242, 13.515], [2.823, 8.423, 13.522], [-0.05, 2.646, 13.654], [0.048, 5.777, 13.665], [-0.01, 8.434, 13.521], [-7.028, 18.006, 16.233], [-5.147, 15.852, 16.739], [-3.268, 13.733, 16.783], [-9.797, 17.257, 16.745], [-7.92, 15.156, 16.749], [-6.07, 12.999, 16.751], [-4.181, 10.898, 16.741], [-10.704, 14.425, 16.776], [-6.034, 20.708, 16.751], [-4.166, 18.551, 16.236], [-2.298, 16.523, 16.776], [-8.875, 20.049, 16.784], [-7.247, 19.56, 18.982], [-5.364, 17.54, 18.923], [-3.522, 15.389, 19.007], [-10.068, 18.883, 19.015], [-8.136, 16.827, 18.968], [-6.325, 14.686, 18.999], [-4.454, 12.557, 19.0], [-10.98, 16.076, 19.009], [-9.112, 13.972, 19.007], [-7.249, 11.833, 18.975], [-2.589, 18.188, 18.982], [-9.113, 21.701, 19.018], [-7.525, 21.226, 21.203], [-5.652, 19.119, 21.203], [-3.779, 17.012, 21.203], [-1.906, 14.904, 21.203], [-8.462, 18.416, 21.203], [-6.589, 16.309, 21.203], [-4.716, 14.202, 21.203], [-2.843, 12.095, 21.203], [-9.398, 15.607, 21.203], [-7.525, 13.5, 21.203], [-5.652, 11.393, 21.203], [-3.779, 9.286, 21.203], [-6.901, 17.948, 23.506], [-5.028, 15.841, 23.506], [-3.155, 13.734, 23.506], [-9.71, 17.246, 23.506], [-7.838, 15.139, 23.506], [-5.964, 13.032, 23.506], [-4.092, 10.924, 23.506], [-10.647, 14.436, 23.506], [-5.964, 20.758, 23.506], [-4.092, 18.65, 23.506], [-2.218, 16.543, 23.506], [-8.774, 20.055, 23.506]]}, "notes_on_the_results": {"warnings": ["The ceramic's top, from which the height is taken, is at its highest F, and 0.79 Å above the bare face's. Of the atoms in its outer 1 Å, 2 of 11 F have risen by 0.78 to 0.79 Å and 6 of 11 Li have risen by 0.15 to 0.24 Å. The rest have kept their heights within 0.1 Å."]}, "run_times": ["search of a film's placings with PET-MAD (158 atoms): 110 s on 16 vCPUs (AMD EPYC).", "r²SCAN+rVV10 relaxation of a slab, 5 runs (48 to 158 atoms): 55 to 619 s each on 16 vCPUs (AMD EPYC, Intel Xeon).", "r²SCAN+rVV10 levels of a slab (158 atoms): 42 s on 16 vCPUs (AMD EPYC)."]}